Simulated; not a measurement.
{"formula": "Tl3TaS4", "space_group": "I-43m", "property": "the gap and the moments in a hybrid functional", "method": {"name": "a hybrid functional, starting from the crystal as relaxed in r²SCAN+rVV10", "program": "dft", "settings": {"hybrid": "PBE0"}, "run_in": "PBE0", "as_run": ["The DFT code calculated the crystal as relaxed in r²SCAN+rVV10, with no atom moved, in PBE0, which has 25% exact exchange at every range, with the rest of exchange and correlation from PBE."], "in_general": "Bands and any moments are made self-consistent in the hybrid from the ground state's magnetic order, with atoms held and without spin–orbit coupling. The less a crystal screens, the more exact exchange it needs. In our tests against 125 nonmagnetic solids' measured gaps, HSE06 was mostly nearer where PBE0 gave under 5 eV, which averaged 0.5 too wide. PBE0 was nearer above. Beyond 6.5 eV both fell short. The DFT code gives the levels and the moments, and our own scripts find the band edges among them.", "caveats": ["Spin–orbit coupling, which is left out, may narrow this gap. In our tests on 202 insulators with thallium, pooled over methods from PBE and r²SCAN to hybrids and G₀W₀, it took 0.15 eV off the gap in the median, and up to 1.0."]}, "notes": ["The DFT code calculated the crystal as relaxed in r²SCAN+rVV10, with no atom moved, in PBE0, which has 25% exact exchange at every range, with the rest of exchange and correlation from PBE."], "structure": {"cell": {"a": 7.652}, "sites": [["Tl", "6b", 0, 0.5, 0.5], ["Ta", "2a", 0, 0, 0], ["S", "8c", 0.1718, 0.1718, 0.1718]], "relaxed_in": "r²SCAN+rVV10", "starting_structure": "a measured one from the Crystallography Open Database"}, "values": {"band_gap_by_PBE0_in_eV": 3.9}, "notes_on_the_results": {"notes": ["Band gap (PBE0): 3.90 eV, indirect, from N to H. The least direct gap is 3.94 eV, at N. Spin–orbit coupling, which is left out, may narrow this gap. In our tests on 202 insulators with thallium, pooled over methods from PBE and r²SCAN to hybrids and G₀W₀, it took 0.15 eV off the gap in the median, and up to 1.0. r²SCAN+rVV10's own gap is 2.81 eV, and its least direct gap is 2.82 eV."]}, "run_times": {"this_calculation": ["PBE0 single point with band energies (8 atoms, 4×4×4 k-mesh, bands at 2 k-points): 17 s on 16 vCPUs (AMD EPYC)."]}}